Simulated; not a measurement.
{"formula": "Zr2Co3Ni4", "space_group": "Fmmm", "property": "magnetic ground state among collinear orders", "method": {"name": "r²SCAN", "program": "dft", "known_error": "On metals of V to Ni other than oxides and halides in our tests, it told rightly whether a magnet has a net moment or is an antiferromagnet in 82 of 96, made strong magnets' net moments 14% too large on average, and gave moments to 13 of 22 that have no magnetic order. Its competing phases and elements may have used any of our builds. Put on one zero, their energies agreed within 0.13 meV per atom in nine of ten, but about one magnetic run in fifty ended in another state."}, "notes": ["The moments are spins alone, and a site's is that within a sphere whose radius is about 0.4 of its atom's shortest bond.", "A label such as Co1 counts that element's sites, in the structure's order.", "Moments that are too large can reverse the polarisation's sign, as they do in iron.", "r²SCAN puts the magnetic metals Cr, Fe and Co too low in energy beside many of their compounds, so one that has been made can seem unstable, most of all where that element is among its competing phases.", "In our tests r²SCAN made most magnetic metals' net moments too large, a few by over half. A weak moment can be several times too large, and even a large one may not be real."], "caution": "Some of these results are doubtful; see the notes after them.", "values": {"magnetic_order": "ferromagnetic", "kind_of_order_is_decided_in_this_method": false, "net_moment_μB_per_formula_unit": 4.4, "magnetisation_T": 0.44, "site_moments_μB": {"Zr": -0.17, "Co1": 1.49, "Co2": 1.68, "Ni": 0.16}, "spin_polarisation_at_fermi_level_percent": -24, "list_of_orders": [{"order": "parallel spins", "energy_meV_per_magnetic_atom": 0}, {"order": "spins opposed in none of the Co2–Co2 pairs at 2.30 Å, none of the Co1–Co2 pairs at 2.36 Å and all of the Co2–Co2 pairs at 6.10 Å", "energy_meV_per_magnetic_atom": 2.7}, {"order": "spins opposed in half of the Co2–Co2 pairs at 2.30 Å, 1/4 of the Co1–Co2 pairs at 2.36 Å and half of the Co2–Co2 pairs at 6.10 Å", "energy_meV_per_magnetic_atom": 123}, {"order": "spins opposed in all of the Co2–Co2 pairs at 2.30 Å, half of the Co1–Co2 pairs at 2.36 Å and all of the Co2–Co2 pairs at 6.10 Å", "energy_meV_per_magnetic_atom": 187}]}, "structure": {"cell": {"a": 4.593, "b": 8.238, "c": 12.201}, "sites": [["Zr", "8i", 0, 0, 0.3629], ["Co", "4a", 0, 0, 0], ["Co", "8e", 0.25, 0.25, 0], ["Ni", "16m", 0, 0.166, 0.1722]], "relaxed_in": "r²SCAN", "starting_structure": "a calculated one from the Alexandria database"}, "ground_state": {"method": "r²SCAN", "program": "dft", "energy_above_hull_meV_per_atom": 14}, "notes_on_the_results": {"notes": ["By their coarse meshes of k-points, the list's energies can be several meV off.", "The polarisation is averaged over about 0.1 eV, and is negative since it favours the minority spin.", "The magnetic order is undecided, since the lowest states are too close to rank with confidence. One of them has opposed spins and no net moment, and the values are for another.", "This is the lowest state found from 11 collinear starts. The list's distances and energies, per Co, are from rougher runs with fewer k-points, on the structure relaxed from parallel spins. With the two compared states relaxed and with the full k-points, the best other state lies 2.3 meV per Co higher. The list leaves out further states, from +123 up."]}}